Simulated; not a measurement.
{"formula": "Y2SiO5", "space_group": "P2_1/c", "property": "point defect", "of": {"defect": "C on O's site", "site": ["O", "4e", 0.292, 0.0713, 0.3404]}, "method": {"name": "r²SCAN supercell at one k-point, searched from several starting structures in PBEsol, corrected for its size, and set against HSE06's band edges", "program": "VASP 6.6.1, with our DFT code for the band edges and the permittivity, and pydefect 0.10.1 for the correction", "known_error": "Twenty-four acceptors' levels were 0.26 eV from measured ones on average, and mostly too deep; formation energies were 0.5 eV off for Schottky and Frenkel pairs, nearly all in halides, and a like calculation of neutral oxygen vacancies was 0.8 eV off."}, "notes": ["The remaining notes are on the crystal's structure and ground state.", "The gap in r²SCAN is typically 20 to 30% too narrow, by our tests."], "caution": "Some of these results are doubtful; see the notes after them.", "structure": {"cell": {"a": 9.051, "b": 6.872, "c": 6.689, "beta": 106.13}, "sites": [["Y", "4e", 0.0268, 0.1253, 0.2325], ["Y", "4e", 0.3763, 0.1394, 0.0621], ["Si", "4e", 0.2995, 0.5884, 0.0277], ["O", "4e", 0.1153, 0.6352, 0.9922], ["O", "4e", 0.1139, 0.119, 0.94], ["O", "4e", 0.292, 0.0713, 0.3404], ["O", "4e", 0.3747, 0.0487, 0.728], ["O", "4e", 0.3961, 0.7188, 0.5216]], "relaxed_in": "r²SCAN", "starting_structure": "a calculated one from the Open Quantum Materials Database"}, "values": {"host_band_gap_eV": 6.52, "stable_charges": null, "transition_levels": [{"charges": "+4/+3", "above_valence_band_eV": 2.38, "below_conduction_band_eV": 4.14}, {"charges": "+3/+2", "above_valence_band_eV": null, "below_conduction_band_eV": null}, {"charges": "+2/+1", "above_valence_band_eV": null, "below_conduction_band_eV": null}, {"charges": "+1/0", "above_valence_band_eV": null, "below_conduction_band_eV": null}, {"charges": "0/-1", "above_valence_band_eV": null, "below_conduction_band_eV": null}, {"charges": "-1/-2", "above_valence_band_eV": 4.05, "below_conduction_band_eV": 2.47}], "formation_energy_with_fermi_level_at_valence_band_top_eV": {"+4": -6.28, "+3": -3.9, "+2": null, "+1": 1.99, "0": null, "-1": 8.02, "-2": 12.06}, "formation_energy_with_fermi_level_in_mid_gap_eV": null, "growth_for_these_energies": {"favours_the_defect": "most", "chemical_potentials_from_elements_at_0_K_eV": {"C": 0.0, "O": -4.6}, "in_equilibrium_with": ["elemental C", "solid Y₂O₃ from the Materials Project", "solid SiC from the Materials Project"]}, "unpaired_electrons": {"+4": 0, "+3": 1, "+2": 0, "+1": 1, "0": 0, "-1": 1, "-2": 0}}, "ground_state": {"method": "r²SCAN", "program": "our DFT code", "energy_above_hull_meV_per_atom": 12, "magnetic_order": "none"}, "notes_on_the_results": {"notes": ["Charges from +4 to −2 were calculated, in a supercell of 64 atoms whose images lie 9.6 Å apart. There, at one mean-value k-point, away from Γ, VASP relaxed 21 defect structures with PBEsol, and then, with r²SCAN, the best at each charge that the defect held. A relaxation stops, often at its first step in the second functional, once it is predicted to gain under 4 meV more in the first or 8 meV in the second, and that gain is counted. One that runs out of steps may have up to 50 meV left. The size correction (after Kumagai and Oba) uses a static permittivity of 12.0 to 13.8 by axis. Of three sites it is on the one that is lowest at a charge of −2, by 0.28 and 0.60 eV in PBEsol. Its other charges were started only there, and on another site its levels may differ. Of the five sites that O has, only three were calculated.", "Aligned by the mean electrostatic potential, HSE06's valence-band top lies 0.80 eV below r²SCAN's, and its conduction-band bottom 0.31 eV above r²SCAN's, whose gap is 5.41 eV with the supercell's settings. Unless it is said below, a deep level stays put while those edges move, so its depth changes by that edge's shift.", "At a charge of −2, it has 1 Si at 1.73 Å and 3 Y at 2.21 to 2.31 Å, where O had 1 Si at 1.65 Å and 3 Y at 2.25 to 2.47 Å. At a charge of −1, with one unpaired electron and 54% of the atoms' spin on one C, it has 1 Si at 1.76 Å and 3 Y at 2.27 to 2.41 Å, where O had 1 Si at 1.65 Å and 3 Y at 2.25 to 2.47 Å. At a charge of +1, with one unpaired electron and 54% of the atoms' spin on one C, it has 1 O at 1.52 Å, 1 Si at 1.78 Å and 1 Y at 2.44 Å, where O had 1 Si at 1.65 Å and 3 Y at 2.25 to 2.47 Å (of which 2 Y are now 2.45 to 2.56 Å away), and lies 0.4 Å off the site. At a charge of +3, with one unpaired electron and 44% of the atoms' spin on one C, it has 2 O at 1.37 to 1.41 Å and 2 Y at 2.50 to 2.63 Å, where O had 1 Si at 1.65 Å and 3 Y at 2.25 to 2.47 Å (of which 1 Y is now 2.65 Å away and 1 Si is now 1.96 Å away), and lies 1.0 Å off the site, and 2 O atoms have moved 0.9 to 1.1 Å off their sites. At a charge of +4, it has 2 O at 1.29 to 1.32 Å, where O had 1 Si at 1.65 Å and 3 Y at 2.25 to 2.47 Å (of which 3 Y are now 2.64 to 2.80 Å away and 1 Si is now 2.03 Å away), and lies 1.0 Å off the site, and one O atom has moved 1.2 Å towards the defect's site.", "At a charge of +2 it or the atoms near it can rearrange, but the best such structure that was found misses being stable by 0.68 eV where it comes nearest: it has 1 O at 1.34 Å and 2 Y at 2.38 to 2.48 Å, where O had 1 Si at 1.65 Å and 3 Y at 2.25 to 2.47 Å (of which 1 Y is now 2.57 Å away and 1 Si is now 1.93 Å away), and lies 0.8 Å off the site, and one O atom has moved 0.8 Å towards the defect's site.", "The following capture's numbers are only for information, and aren't settled, since the energy of one of its two charges isn't. At a charge of +1 the defect can capture an electron from the conduction-band bottom, which frees 3.33 eV. The atoms then move, by 2.5 amu^½ Å in mass-weighted distance, and give 1.36 eV to phonons, so the emission peaks at 1.97 eV. Of that relaxation, 0.44 eV is the correction for the cell's size, mostly for the ions' polarisation beyond it. The motion and its forces are only those within the cell. By the forces that set off that motion, the phonons' mean energy is 75 meV, and so the Huang–Rhys factor is 18. That makes the band 0.75 eV wide at half its height in the cold, and 0.79 eV at 300 K. The two states' parabolas cross 0.71 eV up, which is the classical barrier to capture without light. Any error in HSE06's gap passes into these energies. This capture is at the level (+1/0), 3.19 eV above the valence-band top and 3.33 eV below the conduction-band bottom. That isn't among the levels above, since the state at a charge of 0 misses being stable by 0.17 eV where it comes nearest. In that state, it has 1 Si at 1.76 Å, 1 O at 1.89 Å and 3 Y at 2.34 to 2.42 Å, where O had 1 Si at 1.65 Å and 3 Y at 2.25 to 2.47 Å.", "The closed shell at a charge of +2 came out unstable beside a stable open one, from whose structure it wasn't started. So a lower form or spin of it may have been missed, and its energy and levels aren't settled. The closed shell at a charge of 0 came out unstable beside a stable open one, from whose structure it wasn't started. So a lower form or spin of it may have been missed, and its energy and levels aren't settled. That charge may be the lowest in mid-gap, so the energy there isn't settled.", "These numbers aren't settled, and are only for information. The charges that came out stable are +4, +3, +1, −1 and −2. With the Fermi level at the valence-band top, the formation energy came out at −0.27 eV at a charge of +2 and 5.18 eV at 0. Counted from the valence-band top, the runs put the level (+3/+1) at 2.95 eV and the level (+1/−1) at 3.01 eV. In mid-gap the formation energy came out at 4.76 eV.", "O₂ is taken as no richer than at 1000 K and 1 bar, and all else is at 0 K. With the Fermi level less than 1.57 eV above the valence-band top, or less than 0.49 eV below the conduction-band bottom, its energy is below zero, so it would form until it had pushed the Fermi level back.", "The size correction reaches 2.2 eV, so the energy at a charge of +4 is less sure. No charge more positive than +4 was calculated, though it may reach one, so a level may be missing, and the formation energy too high. Only the nearest neighbours are listed, so longer bonds may be left out. HSE06 often makes so wide a gap too narrow, by a few tenths of an eV or, in the widest, by over 2 eV, so levels may lie further from one edge or both than is given, and one just inside the true gap may be missed. The edges' error also passes into the formation energies of charged states, and of those with a shallow or localised carrier.", "The remaining notes are on the crystal's structure and ground state.", "The crystal lies 12 meV per atom above another structure of this formula, a measured one (COD 1542007) in space group C2/c."]}, "run_times": {"this_property": ["Our DFT code, r²SCAN single point (32 atoms, 24 k-points): 12 s on 4 vCPUs (AMD EPYC).", "Our DFT code, HSE06 single point with band energies (32 atoms, 18 k-points, bands at 2 k-points): 91 s on 16 vCPUs (AMD EPYC).", "Our DFT code, r²SCAN single point with band energies (32 atoms, 54 k-points, bands at 4 k-points): 13 s on 16 vCPUs (AMD EPYC).", "Our DFT code, r²SCAN DFPT Γ-point phonons, permittivity and Born charges with their ground state (32 atoms, 24 k-points, further k-points of its own for the field's response): 72 s on 16 vCPUs (AMD EPYC).", "pydefect, finite-size charge corrections, 31 runs: 2 to 4 s each on 4 vCPUs (AMD EPYC), summing to 80 s.", "Its runs, timed or not, include those on the perfect crystal, and any on an element, but not those behind its hull of competing phases."]}}